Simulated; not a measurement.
{"material": "amorphous SiO₂/largely crystalline HfO₂ with an oxide layer of 50% Sc and 50% Sr", "family": "dipole layers between amorphous silica and largely crystalline hafnia", "design": {"dopant": "Sr", "codopant": "Sc", "share": 50}, "added_cations_1e14_per_cm2": {"Sc": 3.63, "Sr": 3.63}, "method": "Learned potentials made this structure. NEP89 quenched the two films, and PET-MAD relaxed them, and then, with every mass set to 25 u, melted the middle of the stack at 5000 K, held it at 3200 K for 4.5 ps, cooled it to 1400 K in 9 ps and then to 100 K, and relaxed it. r²SCAN at 500 eV (PAW, Γ point, dipole correction) then relaxed it for up to 12 steps, towards 0.12 eV/Å. Atoms tagged 0 stayed where the potentials put them, and those tagged 2 moved as one body. The undoped stacks' and crystalline oxides' values were calculated beforehand in the DFT code, with the same PAW files. A threshold shift is the vacuum step of a blank, which is the same stack with a layer of HfO₂, less this stack's.", "check_against_measurements": "This method missed its check: for six elements, differences between mean shifts were 0.32 V off, where 0.25 was allowed and predicting no change gives 0.44. That supports a large change's direction, and not its size. The other quantities are unchecked. Measured with Sc alone, in other stacks: −0.05 V for a whole film of its oxide, with fixed charge taken out (Adachi et al., ECS Transactions 11(4), 157, 2007). Measured with Sr alone, in other stacks: the most negative of five caps of unknown dose (Kirsch et al., Applied Physics Letters, 2008), whose shifts were 0.25 to 0.6 V in size (Sivasubramani et al., VLSI Symposium 2007).", "limits": "There is no silicon channel, gate metal or fixed charge, and the layer was put at the interface by hand. The potentials have no explicit long-range electrostatics. PET-MAD's energies favour large dipoles more than r²SCAN's do, so it probably exaggerates differences between layers. The slab's free faces can set its gap. The melt's height is fixed by an assumed volume for each oxide, which the added thickness mostly repeats.", "note": "This is one small glass. Its step scatters from glass to glass by 0.6 to 1.2 V, depending on the layer, so only the mean of many is a prediction. A state's shares are as the DFT code divides it among the atoms, and another division would give other shares.", "zero_of_the_shifts": "The blank only adds HfO₂ to HfO₂, which should shift nothing, yet its vacuum step lies 0.26 ± 0.05 V from that of the stack with no layer, for an unknown cause. So the zero of these shifts is unsure by about that much, and those from the blank were mostly more negative than the measured ones.", "threshold_shift_of_all_cells_V": {"mean": -0.715, "standard_error": 0.079, "cells": 128, "mean_from_the_stack_with_no_layer": -0.45}, "r2SCAN": {"vacuum_step_hafnia_less_silica_eV": -0.957, "slab_gap_eV": 3.698, "highest_filled_state_shares": {"O": 0.94, "Si": 0.0, "Hf": 0.05, "Sr": 0.01, "Sc": 0.0}, "lowest_empty_state_shares": {"O": 0.34, "Si": 0.02, "Hf": 0.01, "Sr": 0.05, "Sc": 0.58}, "threshold_shift_V": -0.563, "largest_force_left_eV_per_angstrom": 0.755, "dopants": {"Sc": {"effective_coordination_number": 4.13, "oxygen_bond_angstrom": 2.042, "share_of_its_oxygens_on_Si": 0.62, "share_of_its_oxygens_on_Hf": 0.44}, "Sr": {"effective_coordination_number": 4.71, "oxygen_bond_angstrom": 2.506, "share_of_its_oxygens_on_Si": 0.3, "share_of_its_oxygens_on_Hf": 0.75}}, "Si_O_Si_bridges": 40, "oxygens_on_one_Si": 16, "O_O_bonds": 0}, "structure_from_the_learned_potentials": {"cell_angstrom": [10.5, 10.5, 29.0], "elements": "O Si O Si O O O Si O O Si Si O O Si Si O Si O Si O O O O O O Si O O Si Si O Si O O O O O O O O O Si O Si Si Si Si O O O O O O O O Si Si O O O O Si Si O O Si O O O O Si O O Hf O Hf O O O O O O O Hf Hf O Hf O O O O O O O O O O O Hf O Hf O O O Hf Hf O Hf O Hf O O O O Hf O O O O O Hf Hf Hf O Hf O Hf O O O O O Hf Hf O Hf Hf Hf O Hf O Hf O O Sr O O O O O Sc Sc Sr O Sr Sc O O Sr O Sc", "tags": "100110101110011100010110001110011100100000011001011110001000101100111110121121111111111222122111222222212111222122212121222111112221211222211122111111111111111111", "positions_angstrom": [[4.95, 7.801, 20.176], [8.084, 5.656, 6.581], [2.458, 1.23, 7.777], [2.925, 2.892, 11.396], [4.335, 6.279, 9.945], [4.621, 7.228, 5.486], [2.351, 2.951, 9.876], [8.967, 0.831, 7.166], [2.505, 7.095, 13.091], [6.608, 8.783, 11.051], [5.843, 2.62, 11.038], [7.81, 8.662, 6.783], [7.625, 8.585, 8.416], [8.189, 7.026, 10.37], [4.626, 5.353, 11.278], [7.836, 8.591, 9.999], [8.011, 5.58, 8.21], [2.859, 3.557, 5.748], [8.404, 7.239, 6.254], [9.495, 5.31, 12.157], [5.014, 1.647, 7.224], [8.143, 5.921, 12.876], [4.341, 2.03, 11.355], [6.356, 9.006, 6.151], [0.539, 3.223, 7.946], [4.599, 8.04, 7.95], [6.945, 1.748, 13.634], [2.023, 2.204, 12.514], [5.195, 6.27, 12.501], [5.016, 5.669, 5.9], [3.93, 6.607, 8.376], [9.162, 9.429, 10.406], [1.225, 7.397, 9.177], [9.294, 4.809, 10.605], [9.648, 1.973, 6.217], [4.716, 5.544, 7.478], [8.305, 1.166, 14.276], [10.43, 6.488, 8.934], [6.643, 5.344, 5.816], [5.637, 10.237, 8.739], [2.336, 6.854, 8.134], [2.965, 3.714, 7.36], [6.07, 1.26, 8.371], [5.714, 0.722, 14.055], [3.063, 7.89, 14.381], [10.417, 3.417, 6.427], [4.815, 8.59, 6.42], [1.279, 7.57, 12.144], [9.85, 0.458, 8.46], [0.72, 0.569, 10.69], [9.37, 10.415, 19.248], [6.549, 8.639, 14.139], [3.337, 4.46, 11.749], [3.967, 4.629, 5.153], [7.546, 1.38, 7.724], [0.984, 8.976, 9.025], [0.83, 9.724, 15.716], [3.644, 0.997, 6.635], [3.87, 9.921, 6.205], [9.304, 4.615, 6.196], [3.942, 9.214, 13.963], [1.226, 3.705, 5.445], [8.984, 5.925, 9.463], [5.41, 9.711, 14.608], [8.76, 9.914, 6.378], [3.258, 1.998, 5.389], [10.46, 10.125, 9.664], [1.91, 7.33, 10.648], [6.138, 2.384, 9.505], [5.212, 9.743, 16.213], [0.986, 9.102, 12.483], [2.073, 2.758, 8.312], [7.557, 1.171, 17.606], [3.207, 9.084, 22.025], [8.981, 1.21, 16.246], [8.012, 5.917, 18.617], [1.454, 7.97, 22.31], [1.635, 8.291, 15.205], [10.498, 1.78, 17.456], [7.022, 8.998, 18.724], [1.358, 0.478, 19.741], [1.7, 5.541, 19.713], [4.589, 2.718, 20.258], [2.176, 4.959, 16.784], [3.066, 3.889, 19.581], [3.039, 7.153, 19.637], [5.355, 0.357, 19.175], [10.205, 0.057, 23.413], [8.454, 4.155, 23.839], [4.953, 4.154, 23.847], [10.436, 7.328, 18.081], [8.456, 1.349, 23.788], [1.457, 9.409, 23.837], [4.26, 5.397, 18.987], [9.899, 4.113, 19.136], [1.294, 8.025, 20.227], [10.204, 9.085, 22.024], [8.453, 9.407, 23.839], [4.954, 6.597, 23.79], [3.206, 5.304, 23.415], [10.202, 1.307, 21.829], [3.207, 0.054, 23.416], [1.452, 6.598, 23.782], [3.29, 9.425, 19.076], [1.451, 1.35, 23.786], [0.56, 9.383, 18.9], [10.098, 6.027, 19.642], [9.701, 9.653, 15.94], [6.705, 0.055, 23.416], [3.207, 3.835, 22.024], [8.453, 2.719, 22.313], [8.336, 2.22, 20.079], [6.701, 3.836, 22.026], [3.206, 1.308, 21.833], [4.955, 9.406, 23.843], [10.33, 2.02, 19.457], [6.699, 6.558, 21.834], [3.046, 2.312, 18.29], [6.702, 9.086, 22.023], [3.99, 6.822, 15.149], [10.204, 6.557, 21.829], [8.453, 7.97, 22.313], [6.703, 5.304, 23.417], [8.656, 4.671, 14.764], [1.49, 2.857, 20.298], [5.013, 9.09, 18.071], [8.749, 3.217, 16.073], [3.393, 0.903, 19.714], [1.457, 4.156, 23.839], [3.206, 6.558, 21.832], [4.958, 1.348, 23.792], [2.858, 7.334, 17.654], [8.456, 6.596, 23.783], [4.104, 5.828, 16.959], [6.868, 7.144, 19.613], [10.206, 3.833, 22.024], [4.955, 7.968, 22.314], [1.456, 2.719, 22.312], [10.206, 5.304, 23.412], [6.73, 3.317, 14.048], [7.388, 0.463, 19.485], [5.675, 7.165, 17.64], [4.954, 2.718, 22.316], [6.703, 1.31, 21.832], [1.099, 0.504, 14.75], [2.143, 2.583, 16.131], [6.994, 5.725, 15.296], [9.842, 4.12, 13.177], [1.448, 9.868, 17.185], [4.636, 4.188, 15.936], [9.84, 6.011, 15.601], [5.521, 4.896, 14.382], [0.856, 0.591, 12.654], [7.539, 3.699, 18.173], [0.042, 6.552, 12.211], [4.318, 9.451, 10.325], [6.848, 7.432, 12.588], [5.818, 4.245, 11.142], [8.654, 7.664, 20.296], [8.052, 7.641, 16.476], [6.892, 1.838, 11.983], [1.025, 6.528, 16.58]]}, "structure_after_r2SCAN": {"cell_angstrom": [10.5, 10.5, 29.0], "elements": "O Si O Si O O O Si O O Si Si O O Si Si O Si O Si O O O O O O Si O O Si Si O Si O O O O O O O O O Si O Si Si Si Si O O O O O O O O Si Si O O O O Si Si O O Si O O O O Si O O Hf O Hf O O O O O O O Hf Hf O Hf O O O O O O O O O O O Hf O Hf O O O Hf Hf O Hf O Hf O O O O Hf O O O O O Hf Hf Hf O Hf O Hf O O O O O Hf Hf O Hf Hf Hf O Hf O Hf O O Sr O O O O O Sc Sc Sr O Sr Sc O O Sr O Sc", "tags": "100110101110011100010110001110011100100000011001011110001000101100111110121121111111111222122111222222212111222122212121222111112221211222211122111111111111111111", "positions_angstrom": [[4.387, 8.245, 20.17], [8.084, 5.656, 6.581], [2.458, 1.23, 7.777], [2.861, 2.999, 11.385], [4.312, 6.371, 9.956], [4.621, 7.228, 5.486], [2.29, 3.033, 9.866], [8.967, 0.831, 7.166], [2.275, 7.119, 13.214], [6.64, 8.699, 11.114], [5.76, 2.737, 11.01], [7.81, 8.662, 6.783], [7.625, 8.585, 8.416], [8.256, 7.01, 10.322], [4.57, 5.442, 11.299], [7.85, 8.545, 10.021], [8.011, 5.58, 8.21], [2.859, 3.557, 5.748], [8.404, 7.239, 6.254], [9.385, 5.323, 12.138], [5.014, 1.647, 7.224], [8.055, 6.023, 12.786], [4.259, 2.155, 11.297], [6.356, 9.006, 6.151], [0.539, 3.223, 7.946], [4.599, 8.04, 7.95], [6.4, 1.991, 13.725], [1.96, 2.314, 12.504], [5.06, 6.375, 12.539], [5.016, 5.669, 5.9], [3.93, 6.607, 8.376], [9.157, 9.435, 10.404], [1.223, 7.396, 9.182], [9.257, 4.756, 10.6], [9.648, 1.973, 6.217], [4.716, 5.544, 7.478], [7.668, 1.387, 14.499], [10.43, 6.488, 8.934], [6.643, 5.344, 5.816], [5.637, 10.237, 8.739], [2.336, 6.854, 8.134], [2.965, 3.714, 7.36], [6.07, 1.26, 8.371], [5.129, 0.97, 14.033], [2.671, 8.036, 14.482], [10.417, 3.417, 6.427], [4.815, 8.59, 6.42], [1.172, 7.566, 12.122], [9.85, 0.458, 8.46], [0.727, 0.594, 10.643], [8.806, 10.808, 19.161], [6.122, 8.95, 14.225], [3.264, 4.564, 11.743], [3.967, 4.629, 5.153], [7.546, 1.38, 7.724], [0.984, 8.976, 9.025], [0.394, 9.928, 15.71], [3.644, 0.997, 6.635], [3.87, 9.921, 6.205], [9.304, 4.615, 6.196], [3.491, 9.381, 14.044], [1.226, 3.705, 5.445], [8.999, 5.891, 9.454], [4.936, 9.968, 14.666], [8.76, 9.914, 6.378], [3.258, 1.998, 5.389], [10.452, 10.117, 9.658], [1.889, 7.322, 10.667], [6.161, 2.362, 9.527], [4.703, 10.045, 16.266], [0.862, 9.098, 12.435], [2.073, 2.758, 8.312], [6.937, 1.555, 17.647], [2.608, 9.485, 22.032], [8.39, 1.496, 16.349], [7.481, 6.273, 18.646], [0.855, 8.371, 22.317], [1.229, 8.447, 15.289], [9.956, 2.15, 17.475], [6.455, 9.396, 18.825], [0.767, 0.903, 19.751], [1.089, 5.986, 19.56], [3.926, 3.128, 20.216], [1.982, 5.118, 17.009], [2.418, 4.293, 19.379], [2.461, 7.574, 19.715], [4.774, 0.752, 19.191], [9.606, 0.458, 23.42], [7.855, 4.556, 23.846], [4.354, 4.555, 23.853], [9.918, 7.695, 18.055], [7.857, 1.75, 23.795], [0.858, 9.81, 23.844], [3.746, 5.822, 19.202], [9.351, 4.502, 19.117], [0.688, 8.436, 20.233], [9.605, 9.486, 22.03], [7.854, 9.808, 23.846], [4.355, 6.998, 23.796], [2.607, 5.705, 23.422], [9.603, 1.708, 21.835], [2.608, 0.455, 23.422], [0.853, 7.0, 23.789], [2.681, 9.805, 19.128], [0.852, 1.751, 23.792], [0.049, 9.817, 18.876], [9.473, 6.427, 19.648], [9.268, 9.921, 15.952], [6.106, 0.456, 23.422], [2.608, 4.236, 22.031], [7.854, 3.12, 22.32], [7.753, 2.623, 20.092], [6.102, 4.237, 22.032], [2.607, 1.709, 21.84], [4.356, 9.807, 23.849], [9.743, 2.454, 19.475], [6.1, 6.959, 21.84], [2.464, 2.59, 18.223], [6.103, 9.487, 22.03], [3.627, 6.976, 15.264], [9.605, 6.958, 21.836], [7.854, 8.371, 22.32], [6.104, 5.705, 23.424], [8.408, 4.981, 14.737], [0.938, 3.286, 20.275], [4.446, 9.484, 18.164], [8.202, 3.517, 16.042], [2.815, 1.327, 19.733], [0.858, 4.558, 23.846], [2.607, 6.959, 21.838], [4.359, 1.75, 23.798], [2.463, 7.706, 17.696], [7.857, 6.997, 23.79], [3.846, 6.199, 17.187], [6.297, 7.508, 19.643], [9.607, 4.234, 22.031], [4.356, 8.369, 22.321], [0.857, 3.12, 22.318], [9.607, 5.706, 23.419], [6.074, 3.559, 14.054], [6.817, 0.851, 19.52], [5.268, 7.556, 17.715], [4.355, 3.119, 22.322], [6.104, 1.711, 21.838], [0.739, 0.608, 14.653], [1.402, 2.694, 16.175], [6.797, 6.264, 14.93], [9.648, 4.213, 13.287], [1.004, 10.242, 17.154], [4.944, 4.732, 16.469], [9.613, 6.162, 15.712], [5.178, 5.258, 14.569], [0.926, 0.601, 12.582], [6.789, 4.061, 18.057], [-0.024, 6.514, 12.154], [4.403, 9.312, 10.316], [6.702, 7.538, 12.896], [5.744, 4.365, 11.018], [8.082, 8.04, 20.299], [7.702, 7.955, 16.586], [6.706, 2.014, 12.097], [0.706, 6.727, 16.836]]}, "run_times": ["melt and quench of 2 cells with the learned potential PET-MAD, 64 runs (162 atoms): 1,805 to 4,701 s each on 4 vCPUs (AMD EPYC, Intel Xeon).", "r²SCAN relaxation, 128 runs (162 atoms): 118 to 1,779 s each on 16 vCPUs (AMD EPYC, Intel Xeon).", "HSE06 single point, 4 runs (162 atoms): 430 to 992 s each on 16 vCPUs (AMD EPYC, Intel Xeon)."]}